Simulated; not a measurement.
{"formula": "ScZr3Al8", "space_group": "R3m", "property": "orbital make-up of the electronic states", "method": {"name": "r²SCAN, with Löwdin's projections of the states", "program": "our DFT code", "known_error": "In our tests on 61 crystals, our DFT code and VASP agreed within 0.05 eV on a centre and 1 point on a share nine times in ten, but another choice of orbitals often changes a share by 10 to 60% of itself, and typically moves a centre by 0.1 eV, or by 0.3 for an early metal's d and 0.7 for a metal's p."}, "notes": ["Our DFT code projects the states on free atoms' orbitals, made orthogonal by Löwdin's method, and our own script averages over energy, so counts and shares are approximate.", "A shell's centre is the mean energy of the middle 80% of its filled states, over all its element's atoms, and its marks are the means around their 10% and 90% points. Its count includes its share of the bonds, so a formally empty shell has one too.", "Energies are from the Fermi level, and states are counted down to −17 eV. A shell may have gaps between its marks, so its centre is a mean and needn't be a level. Weight in a distant band can pull a mark far out, and the centre too.", "Densities of states are of both spins, and are converged to about 5%, except beside narrow peaks and in dips. Those at the Fermi level are averaged over about 0.1 eV, so beside a steep edge they take in its tail.", "The rest of the states lies in shells that aren't named, such as most elements' outer s, or in no orbital, as between the atoms. Most metals' empty p shells aren't projected on, so their neighbours' counts and shares take in part of that weight.", "The d shell of Sc is wide enough to take in part of the neighbours' states, so its weight in the filled states and at the Fermi level can be too high."], "caution": "The crystal's structure or ground state is in some doubt; see the notes after the results.", "structure": {"cell": {"a": 5.312, "c": 26.015}, "sites": [["Sc", "3a", 0, 0, 0], ["Zr", "3a", 0, 0, 0.1251], ["Zr", "3a", 0, 0, 0.4998], ["Zr", "3a", 0, 0, 0.6245], ["Al", "3a", 0, 0, 0.3123], ["Al", "3a", 0, 0, 0.8122], ["Al", "9b", 0.1666, 0.8334, 0.3959], ["Al", "9b", 0.167, 0.833, 0.8953]], "relaxed_in": "r²SCAN", "starting_structure": "a calculated one from the Alexandria database"}, "values": {"filled_shells": {"Sc 3d": {"electrons_per_atom": 1.9, "centre_eV": -1.6, "lower_mark_eV": -4.7, "upper_mark_eV": -0.3}, "Zr 4d": {"electrons_per_atom": 3.2, "centre_eV": -1.78, "lower_mark_eV": -4.8, "upper_mark_eV": -0.4}, "Al 3p": {"electrons_per_atom": 2.3, "centre_eV": -3.72, "lower_mark_eV": -7.9, "upper_mark_eV": -1.1}}, "states_at_the_fermi_level_per_eV_per_atom": 0.42, "mean_states_per_eV_per_atom_in_ranges_from_the_fermi_level": {"−1.5 to 0 eV": 0.56, "−0.3 to 0 eV": 0.36, "0 to 0.3 eV": 0.31, "0 to 1.5 eV": 0.55}, "shares_at_the_fermi_level_percent": {"Zr 4d": 65, "Sc 3d": 17, "Al 3p": 8, "the rest": 10}, "states_at_the_fermi_level_per_eV_per_atom_of_its_element": {"Sc 3d": 0.85, "Zr 4d": 1.11, "Al 3p": 0.052}}, "ground_state": {"method": "r²SCAN", "program": "our DFT code", "energy_above_hull_meV_per_atom": 4, "magnetic_order": "ferromagnetic", "kind_of_order_is_decided_in_this_method": false}, "notes_on_the_results": {"notes": ["Within 1.5 eV of the Fermi level the density of states, per eV and atom and averaged over about 0.1 eV, is highest (0.78) at +1.15 eV. Within 1.5 eV of the Fermi level it is lowest (0.22) at +0.30 eV.", "The remaining notes are on the crystal's structure and ground state.", "The magnetic order is undecided, since the lowest states are too close to rank with confidence. DFT often gives a metal weak moments that the real one lacks, so this one's may not be real."]}, "run_times": {"this_property": ["Our DFT code, r²SCAN single point with density of states (12 atoms, 8×8×8 k-mesh, 15×15×15 k-mesh for the density of states, spin-polarised): 98 s on 16 vCPUs (AMD EPYC)."]}}